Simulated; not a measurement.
{"formula": "HfZrO4", "space_group": "P2_1", "property": "a dopant's or impurity's charge states, levels and formation energy", "of": {"defect": "Mg on Zr's site"}, "series": ["Guests on Zr's site in HfZrO4 (P2_1)", "Mg on Zr's site in different crystals"], "results": {"r²SCAN": {"method": {"name": "r²SCAN supercell at one k-point, searched from several starting structures in PBEsol, corrected for its size, and set against HSE06's band edges, with the energies of the states that are stable or nearly so from a larger supercell of 192 atoms", "program": "VASP 6.6.1 for the supercells and the alignment of the band edges, and our DFT code for the host's permittivities, gap in HSE06 and competing phases, with our own scripts for the search, the relaxations and the size correction", "known_error": "As it's run here, against 16 measured levels of s and p elements on a site (12 in Si or Ge), this method was 0.09 eV off on average, or 7% of the gap (34% at worst), where guessing mid-gap is 31% off. That passed our mark. It gave no value for 2 more. The tests of the method as it's run here weren't blind: the calculation, and our rules for which values count, were refined after results on those cases had been seen, though nothing was fitted to them. Formation energies were checked only for 8 interstitial 3d metals in Si, and were 0.43 eV (16%) from measured ones on average, and mostly too low.", "formation_energies": "They are VASP's, all raised by 0.07 eV, which is our DFT code's difference from it on single points at a charge of −2, each with its own elements. That is because VASP's PAW files here are lighter."}, "values": {"host_band_gap_in_HSE06_eV": 5.71, "stable_charges": [0, -2], "further_charges_may_be_stable": true, "transition_levels": [{"charges": "0/-2", "above_valence_band_eV": 1.25, "below_conduction_band_eV": 4.46}], "formation_energy_with_fermi_level_at_valence_band_top_eV": {"0": 3.08, "-1": 4.45, "-2": 5.58}, "formation_energy_with_fermi_level_in_mid_gap_eV": -0.13, "growth_for_these_energies": {"favours_the_defect": "most", "chemical_potentials_from_elements_at_0_K_eV": {"Mg": -4.85, "Zr": -9.04}, "in_equilibrium_with": ["the phases into which the crystal would decompose, in its place", "O₂ gas at 1000 K and 1 bar", "solid MgO from the Materials Project", "solid ZrO₂ from the Materials Project"]}, "capture_of_a_carrier": {"charge_before": 0, "captures": "electron", "zero_phonon_line_eV": 4.33, "relaxation_energy_eV": 3.79, "mean_phonon_energy_meV": null, "huang_rhys_factor": null, "classical_barrier_to_nonradiative_capture_eV": 0.02, "emission_peak_if_radiative_eV": null, "emission_width_at_300_K_eV": null}}, "bader_charges": {"method": "Bader's partition of r²SCAN's density in our DFT code, on VASP's structures and spins, in units of e. They are usually much smaller than formal charges.", "by_the_cell's_charge": {"0": {"guest": 1.77, "atom_that_it_replaces": 2.69, "nearest_neighbours": [{"element": "O", "count": 7, "mean_charge": -1.22, "in_the_perfect_crystal": -1.36}]}, "−2": {"guest": 1.78, "atom_that_it_replaces": 2.69, "nearest_neighbours": [{"element": "O", "count": 6, "mean_charge": -1.39, "in_the_perfect_crystal": -1.36}]}}}, "second_code": {"method": "Our DFT code repeated the stable states in r²SCAN as single points on VASP's structures and spins, with its own PAW files and its own energies of the elements. It then searched each for a lower electronic state, with the spin free and the atoms held. The structures, the band edges, any change in a larger supercell and any hydrogen-like estimate are taken from the first calculation, so those aren't checked.", "levels_above_valence_band": {"(0/−2)": {"VASP_eV": 1.25, "dft_eV": 1.27, "difference_as_percent_of_the_gap": 0.4}}, "formation_energy_from_the_elements_in_mid_gap": {"VASP_eV": 3.99, "dft_eV": 4.07, "difference_as_percent": 1.8}, "search_by_charge": {"0": "It found no state more than 0.05 eV lower.", "−2": "It found no state more than 0.05 eV lower."}}, "g0w0": {"method": "Our DFT code ran G₀W₀ from r²SCAN, without spin–orbit coupling, on the host's own cell, with a k-mesh of 3×3×3, and on the defect's closed shells, with the supercell's 96 sites and one k-point. A closed shell's quasiparticle gives the level with the atoms held, and our own code corrects that for the cell's size, taking its charge as a point. VASP's energy of the relaxation that follows is added where an electron leaves, and subtracted where one arrives. A level that takes several electrons at once is the mean of its steps. These levels weren't converged in the cell's size or checked against measurements, and a d or f level can depend strongly on the functional from which G₀W₀ starts.", "host's_gap_eV": 6.01, "levels": {"(0/−2)": {"r²SCAN's_level_as_percent_of_HSE06's_gap": 22, "no_value_in_G₀W₀": "Some of the charge went to a band."}}}}, "HSE06": {"method": {"name": "HSE06 supercell at one k-point, with the atoms relaxed from where r²SCAN left them after a search in PBEsol, and corrected for its size, with r²SCAN's changes of energy in a larger supercell of 192 atoms", "program": "Our DFT code, after the semilocal runs in VASP 6.6.1, with our own scripts for the search, the relaxations and the size correction", "known_error": "As it's run here, against 18 measured levels of s and p elements on a site (13 in Si or Ge), this method was 0.08 eV off on average, or 9% of the gap (36% at worst), and mostly too high, where guessing mid-gap is 32% off. That passed our mark. The tests of the method as it's run here weren't blind: the calculation, and our rules for which values count, were refined after results on those cases had been seen, though nothing was fitted to them."}, "values": {"host_band_gap_eV": 5.74, "stable_charges": [0, -2], "further_charges_may_be_stable": true, "transition_levels": [{"charges": "0/-2", "above_valence_band_eV": 1.39, "below_conduction_band_eV": 4.34}]}}, "DD-RSH-CAM": {"method": {"name": "DD-RSH-CAM supercell at one k-point, with the atoms relaxed from where r²SCAN left them after a search in PBEsol, and corrected for its size, with r²SCAN's changes of energy in a larger supercell of 192 atoms", "program": "Our DFT code, after the semilocal runs in VASP 6.6.1, with our own scripts for the search, the relaxations and the size correction", "known_error": "As it's run here, against 16 measured levels of s and p elements on a site (13 in Si or Ge), this method was 0.10 eV off on average, or 10% of the gap (42% at worst), and mostly too high, where guessing mid-gap is 31% off. That passed our mark. It gave no value for 2 more. The tests of the method as it's run here weren't blind: the calculation, and our rules for which values count, were refined after results on those cases had been seen, though nothing was fitted to them."}, "values": {"host_band_gap_eV": 6.72, "stable_charges": [0, -2], "further_charges_may_be_stable": true, "transition_levels": [{"charges": "0/-2", "above_valence_band_eV": 2.09, "below_conduction_band_eV": 4.63}]}}}, "formation_energy_from_the_elements_in_mid_gap": {"about": "The guest comes from its element at 0 K, and any atom that it replaces returns to its own, so no compound limits their chemical potentials. The Fermi level is in the middle of HSE06's gap, and each method has its own lowest charge there. The elements have r²SCAN's structures and magnetic orders in each method, but for weak moments and moves worth under 0.05 eV, and any change that r²SCAN found in a larger supercell is added in each. Unless it's noted otherwise, the r²SCAN and rev-vdW-DF2 values are VASP's, shifted by our DFT code's difference from it on single points in r²SCAN. The HSE06 value comes from the same code and supercells as its levels, with no dispersion forces. The rev-vdW-DF2 value comes from single points in VASP on r²SCAN's structures and spins, at each charge within 0.5 eV of the lowest in r²SCAN. HSE06's and rev-vdW-DF2's formation energies haven't been checked against measurements. HSE06's value rests on elemental Zr, and a hybrid is poorly suited to a metal with partly filled d bands.", "r²SCAN": {"program": "VASP, shifted towards our DFT code", "charge": -2, "energy_eV": 4.07}, "HSE06": {"program": "our DFT code", "charge": -2, "energy_eV": 4.22, "by_charge_with_fermi_level_at_valence_band_top_eV": {"0": 7.17, "−2": 9.95}}, "rev-vdW-DF2": {"program": "VASP, shifted towards our DFT code", "charge": -2, "energy_eV": 3.67}, "agreement": {"on_the_sign": "they agree", "spread_eV": 0.55, "spread_as_percent_of_the_mean_size": 14}}, "explaining_quantities": {"about": "These are for the first supercell, and the charges that came out stable, except those whose energy is only an estimate. Each functional relaxes from the last one's structure, and stops once it's predicted to gain under 8 meV more (16 in r²SCAN, after its first step), so distances may be a few hundredths of an Å off its own minimum, or still the last one's. One k-point can split bonds that should be equal, by as much as 6% for a soft centre in a narrow gap, and so a splitting of that size doesn't show a real distortion. A guest's move off its site may be false too. Orbitals are Kohn–Sham ones at the supercell's one k-point, which misses the band edges, and count from that functional's own valence-band top with no correction for the cell's charge, so they aren't transition levels. The nearest atoms needn't all be bonded.", "host_band_edges_on_r²SCAN's_structure_with_the_mean_potentials_aligned": {"r²SCAN": {"valence_band_top_eV": 0.0, "conduction_band_bottom_eV": 4.57}, "HSE06": {"valence_band_top_eV": -0.73, "conduction_band_bottom_eV": 4.98}}, "host_static_permittivity_in_r²SCAN_principal_values": [20.5, 24.6, 25.8], "r²SCAN": {"moments_and_shares": "within VASP's atomic spheres", "nearest_atoms_of_the_replaced_atom_Å": {"O": [2.04, 2.14, 2.14, 2.15, 2.17, 2.27, 2.27]}, "by_charge": {"0": {"nearest_atoms_Å": {"O": [1.97, 2.06, 2.16, 2.25, 2.32, 2.37]}, "guest_off_its_site_Å": 0.31, "largest_move_of_a_host_atom_Å": 0.95, "the_cell's_moment_μB": 0, "highest_filled_orbital": {"eV": -0.06, "percent_on_the_guest": 0}, "lowest_empty_orbital": {"eV": 3.71, "percent_on_the_guest": 0}}, "-2": {"no_atom_moved_in_this_functional": true, "nearest_atoms_Å": {"O": [2.06, 2.13, 2.14, 2.19, 2.27, 2.29, 2.53]}, "guest_off_its_site_Å": 0.13, "largest_move_of_a_host_atom_Å": 0.16, "the_cell's_moment_μB": 0, "highest_filled_orbital": {"eV": 0.03, "percent_on_the_guest": 0}, "lowest_empty_orbital": {"eV": 4.63, "percent_on_the_guest": 0}}}}, "HSE06": {"moments_and_shares": "Hirshfeld's and Voronoi's, in our DFT code", "nearest_atoms_of_the_replaced_atom_Å": {"O": [2.04, 2.13, 2.14, 2.15, 2.16, 2.25, 2.26]}, "by_charge": {"0": {"nearest_atoms_Å": {"O": [2.05, 2.17, 2.25, 2.32, 2.38]}, "guest_off_its_site_Å": 0.31, "largest_move_of_a_host_atom_Å": 0.97, "the_cell's_moment_μB": 0, "highest_filled_orbital": {"eV": -0.07, "percent_on_the_guest": 0}, "lowest_empty_orbital": {"eV": 5.48, "percent_on_the_guest": 0}}, "-2": {"nearest_atoms_Å": {"O": [2.06, 2.12, 2.14, 2.18, 2.25, 2.29, 2.54]}, "guest_off_its_site_Å": 0.13, "largest_move_of_a_host_atom_Å": 0.16, "the_cell's_moment_μB": 0, "highest_filled_orbital": {"eV": -0.01, "percent_on_the_guest": 0}, "lowest_empty_orbital": {"eV": 5.81, "percent_on_the_guest": 0}}}}, "DD-RSH-CAM": {"moments_and_shares": "Hirshfeld's and Voronoi's, in our DFT code", "nearest_atoms_of_the_replaced_atom_Å": {"O": [2.03, 2.12, 2.12, 2.13, 2.16, 2.25, 2.29]}, "by_charge": {"0": {"nearest_atoms_Å": {"O": [1.97, 2.04, 2.16, 2.22, 2.35, 2.45]}, "guest_off_its_site_Å": 0.32, "largest_move_of_a_host_atom_Å": 1.03, "the_cell's_moment_μB": 0, "highest_filled_orbital": {"eV": -0.06, "percent_on_the_guest": 0}, "lowest_empty_orbital": {"eV": 6.67, "percent_on_the_guest": 0}}, "-2": {"nearest_atoms_Å": {"O": [2.06, 2.1, 2.13, 2.19, 2.26, 2.27, 2.58]}, "guest_off_its_site_Å": 0.13, "largest_move_of_a_host_atom_Å": 0.17, "the_cell's_moment_μB": 0, "highest_filled_orbital": {"eV": -0.03, "percent_on_the_guest": 0}, "lowest_empty_orbital": {"eV": 6.81, "percent_on_the_guest": 0}}}}}, "structure": {"host": {"relaxed_in": "r²SCAN", "relaxed_by": "our DFT code", "cell": {"a": 5.051, "b": 5.078, "c": 5.266, "beta": 90.03}, "sites": [["Hf", "2a", 0.2324, 0, 0.032], ["Zr", "2a", 0.234, 0.501, 0.4687], ["O", "2a", 0.0368, 0.2497, 0.7328], ["O", "2a", 0.0386, 0.7501, 0.7708], ["O", "2a", 0.428, 0.1385, 0.3663], ["O", "2a", 0.4337, 0.6431, 0.1328]], "starting_structure": "an ordered model of a disordered alloy, made by putting other elements into a structure from the Materials Project or the Crystallography Open Database and relaxing it with the learned potential PET-OMat"}, "defect_in_r²SCAN": {"supercell_vectors_Å": [[-0.005, 0.0, 10.532], [10.099, 0.0, 5.265], [-0.002, 10.155, 5.266]], "the_16_nearest_atoms_from_the_guest_by_charge_Å": {"0": [["O", 1.7, 0.99, -0.02], ["O", -0.78, -1.11, 1.45], ["O", -1.17, -1.12, -1.27], ["O", -1.13, 1.47, -1.11], ["O", 1.2, -1.82, -0.53], ["O", 1.45, 1.0, -1.52], ["O", -0.8, 1.49, 1.67], ["Zr", -2.09, -2.35, 0.35], ["O", 1.91, -1.55, 2.07], ["Hf", 0.25, -2.37, -2.25], ["O", -3.06, 0.85, 0.86], ["Hf", -2.07, 0.18, -2.6], ["Hf", -2.07, 0.17, 2.64], ["Zr", -2.07, 2.69, 0.33], ["Hf", 0.17, 2.78, -2.26], ["Hf", 0.22, -2.32, 2.95]], "-2": [["O", 1.63, 0.81, 0.95], ["O", 0.93, -1.84, -0.52], ["O", -1.06, -1.15, 1.47], ["O", 1.0, 0.9, -1.73], ["O", -1.47, -1.2, -1.23], ["O", -1.47, 1.39, -1.06], ["O", -1.16, 1.45, 1.72], ["O", 1.62, -1.73, 2.15], ["Hf", -0.08, -2.43, -2.23], ["Zr", -2.39, -2.39, 0.37], ["Hf", -0.08, 2.6, -2.21], ["Hf", -2.39, 0.11, -2.55], ["Zr", -2.4, 2.6, 0.36], ["O", 0.91, 3.4, -0.5], ["Hf", -2.41, 0.1, 2.66], ["Zr", 2.6, -2.45, 0.36]]}}}, "notes": {"on all the methods": ["Charges from 0 to −2 were calculated, in a supercell of 96 atoms whose images lie 10.5 Å apart. There, at one mean-value k-point, away from Γ, VASP relaxed 46 defect structures with PBEsol, and then, with r²SCAN, the best at each charge that the defect held. A relaxation stops, often at its first step in the second functional, once it is predicted to gain under 4 meV more in the first or 8 meV in the second (16 after its first step), and that gain is counted. One that runs out of steps may have up to 50 meV left. The size correction (after Kumagai and Oba) uses a static permittivity of 20 to 26 by axis. Of the structures in PBEsol, 20 began from random distortions, at charges of 0, −1 and −2, and twelve of these came to no usable end. Where PBEsol left other forms near the best there, the lowest few were relaxed in r²SCAN too. That stage found no clearly lower state that is counted.", "No run was made at a positive charge, since the search stops where PBEsol shows no level of the defect's own for more holes, so such a state isn't ruled out.", "This Mg has no valence electron left to give once the defect's charge is −2, so at 0 the further holes are on the host's atoms.", "Only the nearest neighbours are listed, so longer bonds may be left out.", "Every value leaves out spin–orbit coupling, which in r²SCAN narrows the host's gap by 0.03 eV (1%).", "The host was relaxed with its symmetry kept. On a coarser k-mesh that both codes took, VASP's gap with the supercell's PAW files differs from our DFT code's in HSE06 by −0.027 eV (−0.5%), and in DD-RSH-CAM by −0.045 eV (−0.7%). The conduction-band bottom is set by our DFT code's gap, so depths below it from VASP's cells would change by as much against VASP's own.", "DD-RSH-CAM's share of exact exchange comes from the electronic permittivity in r²SCAN, and wasn't made self-consistent. Fitted to the screening in the random-phase approximation on r²SCAN's bands, its inverse range is 1.51 Å⁻¹.", "The search can still miss a lower structure. In 91 settled defects of a random sample, twelve further random starting structures at each charge that they held lowered the least energy at some Fermi level by over 0.1 eV in 11, in r²SCAN's first supercell. The median of those falls was 0.4 eV (17% of the gap), and the largest 1.9 eV. Counting unstable charges too, 27 of 424 states fell by over 0.1 eV. This record's values include no such further random structures.", "To scale any error here, 0.1 eV is 1.8% of this crystal's gap in HSE06. The tests and other runs of ours that the methods' notes cite mostly used earlier builds of the programs."], "on r²SCAN": ["Aligned by the mean electrostatic potential, HSE06's valence-band top lies 0.73 eV below r²SCAN's, and its conduction-band bottom 0.41 eV above r²SCAN's, whose gap is 4.57 eV with the supercell's settings. Unless it is said below, a deep level stays put while those edges move, so its depth changes by that edge's shift.", "With r²SCAN, VASP also relaxed the states that are stable or nearly so in a larger supercell, of 192 atoms whose images lie 14.3 Å apart, and corrected them likewise. That changed their energies by −0.01 eV at 0, +0.02 eV at −1 and +0.03 eV at −2. The results include those changes, while the structures and the relaxation that follows a capture are the first cell's. Any other charge takes the change of the nearest one that was repeated. Counting from the valence-band top, the first cell alone gave (0/−2) at 1.22 eV.", "The level (0/−2) takes more than one electron at once (negative U), and there the charge −1 lies 0.12 eV higher.", "At a charge of −2, it has 6 O at 2.06 to 2.29 Å, where Zr had 7 O at 2.04 to 2.26 Å (of which 1 O is now 2.53 Å away). At a charge of 0, it has 7 O at 1.97 to 2.37 Å, where Zr had 7 O at 2.04 to 2.26 Å, and lies 0.3 Å off the site, and one O atom has moved 0.9 Å off its site, and two O have formed a bond of 1.52 Å.", "These energies put the crystal 19 meV per atom above its competing phases of other formulas, which is within the functional's error, so it is taken as level with them, which narrows the chemical potentials' range or fixes them.", "At a charge of 0 the defect can capture an electron from the conduction-band bottom, which frees 4.33 eV. The atoms then move, by 5.4 amu^½ Å in mass-weighted distance, and give 3.79 eV to phonons, so the emission peaks at 0.55 eV. Of that relaxation, 0.28 eV is the correction for the cell's size, mostly for the ions' polarisation beyond it. The motion and its forces are only those within the cell. The two states' parabolas cross 0.02 eV up, which is the classical barrier to capture without light. Any error in HSE06's gap passes into these energies. This capture is at the level (0/−1), 1.37 eV above the valence-band top and 4.33 eV below the conduction-band bottom. That isn't among the levels above, since the state at a charge of −1 misses being stable by 0.12 eV where it comes nearest. In that state, with one unpaired electron and 53% of the atoms' spin on one O, it has 7 O at 2.06 to 2.49 Å, where Zr had 7 O at 2.04 to 2.26 Å. With the atoms held, the captured electron's level lies near its band as the supercell's own run has that, which needn't be at the edge from which these energies count. So it may be mixed with that band's states, which would weaken the forces, and the phonons' energy, the Huang–Rhys factor and any emission's width aren't settled. By these energies so much of what the capture frees goes to phonons that it would hardly give light, so its peak is only for information. The electron is taken from its band's edge, though by this method it first traps itself in this crystal, by 0.38 eV, which would lower the zero-phonon line by as much. In our tests of an earlier version of this method in GaN, emission peaks were 0.15 to 0.9 eV too low, or 4 to 26% of its gap.", "O₂ is taken as no richer than at 1000 K and 1 bar, and all else is at 0 K. With the Fermi level less than 2.92 eV below the conduction-band bottom its energy is below zero, so it would form until it had pushed the Fermi level back.", "HSE06 often makes so wide a gap too narrow, by a few tenths of an eV or, in the widest, by over 2 eV, so levels may lie further from one edge or both than is given, and one just inside the true gap may be missed. The edges' error also passes into the formation energies of charged states, and of those with a shallow or localised carrier.", "The chemical potentials rest on energies at 0 K in r²SCAN, by our DFT code, of the elements, the host and any competing phases, each relaxed within its symmetry and searched for lower magnetic states in small cells. Those phases were picked from lists of known and predicted crystals by earlier calculations and learned potentials' estimates, so one may have been missed. Unmeasured cells that seem to be only the host with a little of the guest weren't counted.", "Between the charges 0 and −2 this Mg's Bader charge changes by only 0.01 e, so the carriers that make that difference probably lie mostly on the host's atoms."], "on HSE06": ["Our DFT code then relaxed the perfect cell and three of the defect's structures in HSE06, on the same lattice. The perfect cell's atoms moved by up to 0.02 Å, which gained 0.13 eV, and the defect's structures were given the same moves beforehand. The valence-band top and the gap of 5.74 eV are HSE06's by our DFT code for the crystal's own cell, whose atoms were relaxed likewise, but on a k-mesh and with its symmetry kept. That widened the gap by 0.03 eV.", "At each structure's end our DFT code searched for a lower electronic state, with the net spin free. The atoms were held in that search, so it can miss a state that is lower only once they have moved. For the states that count it found none more than 0.03 eV lower.", "With r²SCAN, VASP also relaxed the states that are stable or nearly so in a larger supercell, of 192 atoms whose images lie 14.3 Å apart, and corrected them likewise. That changed their energies by −0.01 eV at 0, +0.02 eV at −1 and +0.03 eV at −2. HSE06 wasn't run in that cell, and its energies at those charges are given the same changes. Any other charge takes the change of the nearest one that was repeated.", "As the Fermi level rises through the gap, the defect's charge goes from 0 to −2. (0/−2) lies 1.39 eV above the valence-band top and 4.34 eV below the conduction-band bottom. It takes more than one electron at once (negative U), and there the charge −1 lies 0.32 eV higher. No positive state was found to be stable in the gap.", "Counting from the valence-band top, the study from r²SCAN's energies, in HSE06's gap of 5.71 eV on r²SCAN's structure, has (0/−2) at 1.25 eV.", "At a charge of −2, it has 6 O at 2.06 to 2.29 Å, where Zr had 7 O at 2.03 to 2.26 Å (of which 1 O is now 2.54 Å away).", "The defect's own relaxation in HSE06 gained 0.04 eV at 0, 0.11 eV at −1 and 0.01 eV at −2.", "The following capture's numbers are only for information, and aren't settled, since one of its two states isn't counted as stable. At a charge of 0 the defect can capture an electron from the conduction-band bottom, which frees 4.02 eV. The atoms then move, by 5.6 amu^½ Å in mass-weighted distance, and give 4.04 eV to phonons, which is more than that, so it gives off no light. Of that relaxation, 0.28 eV is the correction for the cell's size, mostly for the ions' polarisation beyond it. The motion and its forces are only those within the cell. By the forces that set off that motion, the phonons' mean energy is 51 meV, and so the Huang–Rhys factor is 79. The two states' parabolas cross 0.00 eV up, which is the classical barrier to capture without light. Any error in HSE06's gap passes into these energies. This capture is at the level (0/−1), 1.71 eV above the valence-band top and 4.02 eV below the conduction-band bottom. That isn't among the levels above, since the state at a charge of −1 misses being stable by 0.32 eV where it comes nearest. In that state, with one unpaired electron and 78% of the atoms' spin on one O, it has 7 O at 2.09 to 2.53 Å, where Zr had 7 O at 2.03 to 2.26 Å.", "HSE06 often makes so wide a gap too narrow, by a few tenths of an eV or, in the widest, by over 2 eV, so levels may lie further from one edge or both than is given, and one just inside the true gap may be missed."], "on DD-RSH-CAM": ["Our DFT code then relaxed the perfect cell and three of the defect's structures in DD-RSH-CAM, on the same lattice. The perfect cell's atoms moved by up to 0.06 Å, which gained 0.25 eV, and the defect's structures were given the same moves beforehand. The valence-band top and the gap of 6.72 eV are DD-RSH-CAM's by our DFT code for the crystal's own cell, whose atoms were relaxed likewise, but on a k-mesh and with its symmetry kept. That widened the gap by 0.06 eV. DD-RSH-CAM's share of exact exchange falls from 100% at short range to 20% at long range, which is the inverse of the crystal's electronic permittivity, and is half way between at 0.3 Å. Where a band edge is made of d levels whose shell isn't full, DD-RSH-CAM's gap can be far too wide: by 1 to 3 eV in the monoxides from MnO to NiO (Liu et al., 2020, J. Phys.: Condens. Matter 32, 015502). In our tests it is 0.7 eV too wide in TiO₂, whose shell is empty, and in LiCoO₂, whose cobalt has no moment, it is 6.5 eV where HSE06 gives 4.2.", "At each structure's end our DFT code searched for a lower electronic state, with the net spin free. The atoms were held in that search, so it can miss a state that is lower only once they have moved. For the states that count it found none more than 0.03 eV lower.", "With r²SCAN, VASP also relaxed the states that are stable or nearly so in a larger supercell, of 192 atoms whose images lie 14.3 Å apart, and corrected them likewise. That changed their energies by −0.01 eV at 0, +0.02 eV at −1 and +0.03 eV at −2. DD-RSH-CAM wasn't run in that cell, and its energies at those charges are given the same changes. Any other charge takes the change of the nearest one that was repeated.", "As the Fermi level rises through the gap, the defect's charge goes from 0 to −2. (0/−2) lies 2.09 eV above the valence-band top and 4.63 eV below the conduction-band bottom. It takes more than one electron at once (negative U), and there the charge −1 lies 0.18 eV higher. No positive state was found to be stable in the gap.", "Counting from the valence-band top, the study from r²SCAN's energies, in HSE06's gap of 5.7 eV, has (0/−2) at 1.25 eV. That puts (0/−2) 4.46 eV below HSE06's conduction-band bottom.", "At a charge of −2, it has 6 O at 2.06 to 2.27 Å, where Zr had 7 O at 2.03 to 2.29 Å (of which 1 O is now 2.58 Å away). At a charge of 0, it has 7 O at 1.97 to 2.45 Å, where Zr had 7 O at 2.03 to 2.29 Å, and lies 0.3 Å off the site, and one O atom has moved 1.0 Å off its site, and two O have formed a bond of 1.45 Å.", "The defect's own relaxation in DD-RSH-CAM gained 0.07 eV at 0, 0.18 eV at −1 and 0.01 eV at −2.", "The following capture's numbers are only for information, and aren't settled, since one of its two states isn't counted as stable. At a charge of 0 the defect can capture an electron from the conduction-band bottom, which frees 4.46 eV. The atoms then move, by 5.7 amu^½ Å in mass-weighted distance, and give 4.38 eV to phonons, so the emission peaks at 0.08 eV. Of that relaxation, 0.28 eV is the correction for the cell's size, mostly for the ions' polarisation beyond it. The motion and its forces are only those within the cell. By the forces that set off that motion, the phonons' mean energy is 39 meV, and so the Huang–Rhys factor is 114. That makes the band 0.97 eV wide at half its height in the cold, and 1.22 eV at 300 K. The two states' parabolas cross 0.00 eV up, which is the classical barrier to capture without light. Any error in DD-RSH-CAM's gap passes into these energies. This capture is at the level (0/−1), 2.27 eV above the valence-band top and 4.46 eV below the conduction-band bottom. That isn't among the levels above, since the state at a charge of −1 misses being stable by 0.18 eV where it comes nearest. In that state, with one unpaired electron and 84% of the atoms' spin on one O, it has 6 O at 2.09 to 2.19 Å, where Zr had 7 O at 2.03 to 2.29 Å (of which 1 O is now 2.58 Å away)."]}, "run_times": ["HSE06 single point, with a search for lower states, in our DFT code (96 atoms): 25 s on one H100.", "HSE06 relaxation, with a search for lower states, in our DFT code (96 atoms): 19 s on one H200.", "HSE06 band edges of the host in our DFT code (12 atoms): 17 s on 16 vCPUs (AMD EPYC).", "HSE06 relaxation of the host's own cell in our DFT code (12 atoms): 60 s on 8 vCPUs (Intel Xeon).", "HSE06 band edges of the host in our DFT code (12 atoms): 54 s on 8 vCPUs (Intel Xeon).", "HSE06 relaxation, with a search for lower states, in our DFT code, 3 runs (96 atoms): 912 to 3,885 s each on 8 vCPUs (AMD EPYC, Intel Xeon).", "DD-RSH-CAM single point, with a search for lower states, in our DFT code (96 atoms): 37 s on one H200.", "DD-RSH-CAM relaxation, with a search for lower states, in our DFT code (96 atoms): 30 s on one H200.", "DD-RSH-CAM band edges of the host in our DFT code (12 atoms): 31 s on 16 vCPUs (AMD EPYC).", "DD-RSH-CAM relaxation of the host's own cell in our DFT code (12 atoms): 119 s on 8 vCPUs (AMD EPYC).", "DD-RSH-CAM band edges of the host in our DFT code (12 atoms): 67 s on 8 vCPUs (AMD EPYC).", "DD-RSH-CAM relaxation, with a search for lower states, in our DFT code, 3 runs (96 atoms): 2,476 to 5,381 s each on 8 vCPUs (Intel Xeon).", "HSE06 single point, with a search for lower states, in our DFT code (96 atoms): 945 s on 8 vCPUs (AMD EPYC).", "DD-RSH-CAM single point, with a search for lower states, in our DFT code (96 atoms): 1,865 s on 8 vCPUs (AMD EPYC).", "HSE06 single point of a reference in our DFT code, 2 runs (2 atoms): 24 to 41 s each on 8 vCPUs (AMD EPYC).", "r²SCAN single point, with a search for lower states, in our DFT code, 3 runs (96 atoms): 91 to 382 s each on 8 vCPUs (AMD EPYC, Intel Xeon).", "r²SCAN single point of a reference in our DFT code, 2 runs (2 atoms): 4 to 8 s each on 8 vCPUs (AMD EPYC).", "G₀W₀ of the host in our DFT code (12 atoms): 27 s on 16 vCPUs (AMD EPYC).", "G₀W₀ of a doped supercell in our DFT code, 2 runs (96 atoms): 107 to 110 s each on 16 vCPUs (AMD EPYC)."]}